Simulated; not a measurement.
{"series": "A free film of Hf0.5Zr0.5O2, 6 layers of cations thick, with 4 in each, at its crystal's own lattice, doped with 1 × (2 Dy for Hf and 1 O vacancy) in the cell", "what_changes": "the phase and its face", "about": "These values are gathered from the members' own records, and the series may have further members that aren't given here. A pair of members is compared in the methods that have both. The methods disagree on it if two put it in opposite orders, each by more than any stated margin, and it's otherwise too close to tell if one is within that margin. Signs are counted likewise. A percentage is null where the mean size is within the margin. Agreement between methods doesn't show that they're right.", "quantities": [{"quantity": "the segregation energy from the middle to the top layer, in eV for each atom of the first-named dopant", "methods_and_checks": ["Single points, in VASP unless another code is named, on r²SCAN+rVV10 structures that the learned potential PET-MAD searched, at 0 K with static nuclei. One-shot HSE06 is HSE06's energy and levels on r²SCAN+rVV10's orbitals, without self-consistency. Each member is in the lowest form that was found to keep its phase and its dopants' depth, and their sites in those needn't be alike. r²SCAN+rVV10's segregation energies, against 4 estimated from annealed surfaces (Y in ZrO2 and Al2O3, Ca in MgO and Mg in Al2O3): 143% off on average (our mark is 50%), and 3 are too large in size; 4 of 4 have the right sign. This missed our marks. Their trends across dopants, and the solution energies, are unchecked. A search with twice the effort, from another seed, found a lower form, by over 0.05 eV a cell, in 3 of 35 of the dopants' depths that keep their phase. The largest gain was 1.05 eV a cell, or 70% of their mean solution energy."], "members": [{"member": "monoclinic (P2₁/c), (-111)", "note": "Its record lists doubts. With the dopants in the second layer, the O vacancy has ended at or partly at the top face, so the values there include its own segregation.", "r²SCAN+rVV10": -1.091, "r²SCAN": -1.034, "PBEsol": -0.984, "LDA": -1.052, "one-shot HSE06": -1.002}, {"member": "monoclinic (P2₁/c), (001)", "note": "Its record lists doubts. With the dopants in the second layer, the O vacancy has ended at or partly at the top face, so the values there include its own segregation.", "r²SCAN+rVV10": -0.751, "r²SCAN": -0.691, "PBEsol": -0.777, "LDA": -0.944, "one-shot HSE06": -0.709}, {"member": "polar orthorhombic (Pca2₁), (001), with 2 × (OH⁻ added on the polarisation's positive face and H⁺ added on its negative one)", "note": "Its record lists doubts. With the dopants in the middle, the bonds of a face's layer change by 0.48 Å, though the film passes our mark, so the values that count from it include that rearrangement. Its top is the polarisation's negative face.", "r²SCAN+rVV10": -0.329, "r²SCAN": -0.265, "PBEsol": -0.257, "LDA": -0.331, "one-shot HSE06": -0.236}, {"member": "polar orthorhombic (Pca2₁), (100)", "note": "Its record lists doubts. With the dopants in the middle, the bonds of a face's layer change by 0.36 Å, though the film passes our mark, so the values that count from it include that rearrangement.", "r²SCAN+rVV10": -0.465, "r²SCAN": -0.391, "PBEsol": -0.408, "LDA": -0.504, "one-shot HSE06": -0.35}, {"member": "tetragonal (P4₂/nmc), (101)", "note": "Its record lists doubts. With the dopants in the middle, the bonds of a face's layer change by 0.37 Å, though the film passes our mark, so the values that count from it include that rearrangement.", "r²SCAN+rVV10": -0.633, "r²SCAN": -0.609, "PBEsol": -0.532, "LDA": -0.55, "one-shot HSE06": -0.606}], "agreement": {"margin": 0.03, "all methods": {"on_each_member's_sign": {"agree": 5, "disagree": 0}, "on_each_pair's_order": {"agree": 10, "disagree": 0}}, "r²SCAN against r²SCAN+rVV10": {"on_each_member's_sign": {"agree": 5, "disagree": 0}, "on_each_pair's_order": {"agree": 10, "disagree": 0}, "mean_difference": 0.0558, "mean_absolute_difference_as_percent_of_the_mean_size": 8.5, "mean_absolute_difference_in_changes_between_members_as_percent_of_their_mean_size": 5.9}, "PBEsol against r²SCAN+rVV10": {"on_each_member's_sign": {"agree": 5, "disagree": 0}, "on_each_pair's_order": {"agree": 10, "disagree": 0}, "mean_difference": 0.0622, "mean_absolute_difference_as_percent_of_the_mean_size": 11.1, "mean_absolute_difference_in_changes_between_members_as_percent_of_their_mean_size": 17.1}, "LDA against r²SCAN+rVV10": {"on_each_member's_sign": {"agree": 5, "disagree": 0}, "on_each_pair's_order": {"agree": 10, "disagree": 0}, "mean_difference": -0.0224, "mean_absolute_difference_as_percent_of_the_mean_size": 10.9, "mean_absolute_difference_in_changes_between_members_as_percent_of_their_mean_size": 34.8}, "one-shot HSE06 against r²SCAN+rVV10": {"on_each_member's_sign": {"agree": 5, "disagree": 0}, "on_each_pair's_order": {"agree": 10, "disagree": 0}, "mean_difference": 0.0732, "mean_absolute_difference_as_percent_of_the_mean_size": 11.2, "mean_absolute_difference_in_changes_between_members_as_percent_of_their_mean_size": 12.5}}}, {"quantity": "the segregation energy from the middle to the second layer, in eV for each atom of the first-named dopant", "methods_and_checks": ["Single points, in VASP unless another code is named, on r²SCAN+rVV10 structures that the learned potential PET-MAD searched, at 0 K with static nuclei. One-shot HSE06 is HSE06's energy and levels on r²SCAN+rVV10's orbitals, without self-consistency. Each member is in the lowest form that was found to keep its phase and its dopants' depth, and their sites in those needn't be alike. r²SCAN+rVV10's segregation energies, against 4 estimated from annealed surfaces (Y in ZrO2 and Al2O3, Ca in MgO and Mg in Al2O3): 143% off on average (our mark is 50%), and 3 are too large in size; 4 of 4 have the right sign. This missed our marks. Their trends across dopants, and the solution energies, are unchecked. A search with twice the effort, from another seed, found a lower form, by over 0.05 eV a cell, in 3 of 35 of the dopants' depths that keep their phase. The largest gain was 1.05 eV a cell, or 70% of their mean solution energy."], "members": [{"member": "monoclinic (P2₁/c), (-111)", "note": "Its record lists doubts. With the dopants in the second layer, the O vacancy has ended at or partly at the top face, so the values there include its own segregation.", "r²SCAN+rVV10": -0.551, "r²SCAN": -0.472, "PBEsol": -0.486, "LDA": -0.628, "one-shot HSE06": -0.456}, {"member": "monoclinic (P2₁/c), (001)", "note": "Its record lists doubts. With the dopants in the second layer, the O vacancy has ended at or partly at the top face, so the values there include its own segregation.", "r²SCAN+rVV10": -0.666, "r²SCAN": -0.686, "PBEsol": -0.751, "LDA": -0.76, "one-shot HSE06": -0.788}, {"member": "polar orthorhombic (Pca2₁), (100)", "note": "Its record lists doubts. With the dopants in the middle, the bonds of a face's layer change by 0.36 Å, though the film passes our mark, so the values that count from it include that rearrangement.", "r²SCAN+rVV10": -0.444, "r²SCAN": -0.451, "PBEsol": -0.504, "LDA": -0.477, "one-shot HSE06": -0.5}, {"member": "tetragonal (P4₂/nmc), (101)", "note": "Its record lists doubts. With the dopants in the middle, the bonds of a face's layer change by 0.37 Å, though the film passes our mark, so the values that count from it include that rearrangement.", "r²SCAN+rVV10": -0.509, "r²SCAN": -0.507, "PBEsol": -0.485, "LDA": -0.503, "one-shot HSE06": -0.518}], "agreement": {"margin": 0.03, "all methods": {"on_each_member's_sign": {"agree": 4, "disagree": 0}, "on_each_pair's_order": {"agree": 3, "disagree": 2, "too_close_to_tell": 1}}, "r²SCAN against r²SCAN+rVV10": {"on_each_member's_sign": {"agree": 4, "disagree": 0}, "on_each_pair's_order": {"agree": 4, "disagree": 1, "too_close_to_tell": 1}, "mean_difference": 0.0135, "mean_absolute_difference_as_percent_of_the_mean_size": 5.0, "mean_absolute_difference_in_changes_between_members_as_percent_of_their_mean_size": 43.2}, "PBEsol against r²SCAN+rVV10": {"on_each_member's_sign": {"agree": 4, "disagree": 0}, "on_each_pair's_order": {"agree": 3, "disagree": 0, "too_close_to_tell": 3}, "mean_difference": -0.014, "mean_absolute_difference_as_percent_of_the_mean_size": 10.8, "mean_absolute_difference_in_changes_between_members_as_percent_of_their_mean_size": 75.4}, "LDA against r²SCAN+rVV10": {"on_each_member's_sign": {"agree": 4, "disagree": 0}, "on_each_pair's_order": {"agree": 5, "disagree": 0, "too_close_to_tell": 1}, "mean_difference": -0.0495, "mean_absolute_difference_as_percent_of_the_mean_size": 9.7, "mean_absolute_difference_in_changes_between_members_as_percent_of_their_mean_size": 48.6}, "one-shot HSE06 against r²SCAN+rVV10": {"on_each_member's_sign": {"agree": 4, "disagree": 0}, "on_each_pair's_order": {"agree": 3, "disagree": 2, "too_close_to_tell": 1}, "mean_difference": -0.023, "mean_absolute_difference_as_percent_of_the_mean_size": 13.0, "mean_absolute_difference_in_changes_between_members_as_percent_of_their_mean_size": 98.6}}}, {"quantity": "the segregation energy from the second to the top layer, in eV for each atom of the first-named dopant", "methods_and_checks": ["Single points, in VASP unless another code is named, on r²SCAN+rVV10 structures that the learned potential PET-MAD searched, at 0 K with static nuclei. One-shot HSE06 is HSE06's energy and levels on r²SCAN+rVV10's orbitals, without self-consistency. Each member is in the lowest form that was found to keep its phase and its dopants' depth, and their sites in those needn't be alike. r²SCAN+rVV10's segregation energies, against 4 estimated from annealed surfaces (Y in ZrO2 and Al2O3, Ca in MgO and Mg in Al2O3): 143% off on average (our mark is 50%), and 3 are too large in size; 4 of 4 have the right sign. This missed our marks. Their trends across dopants, and the solution energies, are unchecked. A search with twice the effort, from another seed, found a lower form, by over 0.05 eV a cell, in 3 of 35 of the dopants' depths that keep their phase. The largest gain was 1.05 eV a cell, or 70% of their mean solution energy."], "members": [{"member": "monoclinic (P2₁/c), (-111)", "note": "Its record lists doubts. With the dopants in the second layer, the O vacancy has ended at or partly at the top face, so the values there include its own segregation.", "r²SCAN+rVV10": -0.54, "r²SCAN": -0.562, "PBEsol": -0.498, "LDA": -0.423, "one-shot HSE06": -0.546}, {"member": "monoclinic (P2₁/c), (001)", "note": "Its record lists doubts. With the dopants in the second layer, the O vacancy has ended at or partly at the top face, so the values there include its own segregation.", "r²SCAN+rVV10": -0.086, "r²SCAN": -0.006, "PBEsol": -0.025, "LDA": -0.185, "one-shot HSE06": 0.08}, {"member": "polar orthorhombic (Pca2₁), (100)", "note": "Its record lists doubts. With the dopants in the middle, the bonds of a face's layer change by 0.36 Å, though the film passes our mark, so the values that count from it include that rearrangement.", "r²SCAN+rVV10": -0.021, "r²SCAN": 0.06, "PBEsol": 0.096, "LDA": -0.027, "one-shot HSE06": 0.15}, {"member": "tetragonal (P4₂/nmc), (101)", "note": "Its record lists doubts. With the dopants in the middle, the bonds of a face's layer change by 0.37 Å, though the film passes our mark, so the values that count from it include that rearrangement.", "r²SCAN+rVV10": -0.124, "r²SCAN": -0.102, "PBEsol": -0.048, "LDA": -0.048, "one-shot HSE06": -0.088}], "agreement": {"margin": 0.03, "all methods": {"on_each_member's_sign": {"agree": 2, "disagree": 1, "too_close_to_tell": 1}, "on_each_pair's_order": {"agree": 4, "disagree": 1, "too_close_to_tell": 1}}, "r²SCAN against r²SCAN+rVV10": {"on_each_member's_sign": {"agree": 2, "disagree": 0, "too_close_to_tell": 2}, "on_each_pair's_order": {"agree": 6, "disagree": 0}, "mean_difference": 0.0402, "mean_absolute_difference_as_percent_of_the_mean_size": 26.6, "mean_absolute_difference_in_changes_between_members_as_percent_of_their_mean_size": 23.0}, "PBEsol against r²SCAN+rVV10": {"on_each_member's_sign": {"agree": 2, "disagree": 0, "too_close_to_tell": 2}, "on_each_pair's_order": {"agree": 5, "disagree": 0, "too_close_to_tell": 1}, "mean_difference": 0.074, "mean_absolute_difference_as_percent_of_the_mean_size": 38.4, "mean_absolute_difference_in_changes_between_members_as_percent_of_their_mean_size": 15.0}, "LDA against r²SCAN+rVV10": {"on_each_member's_sign": {"agree": 3, "disagree": 0, "too_close_to_tell": 1}, "on_each_pair's_order": {"agree": 4, "disagree": 1, "too_close_to_tell": 1}, "mean_difference": 0.022, "mean_absolute_difference_as_percent_of_the_mean_size": 38.7, "mean_absolute_difference_in_changes_between_members_as_percent_of_their_mean_size": 45.8}, "one-shot HSE06 against r²SCAN+rVV10": {"on_each_member's_sign": {"agree": 2, "disagree": 1, "too_close_to_tell": 1}, "on_each_pair's_order": {"agree": 6, "disagree": 0}, "mean_difference": 0.0917, "mean_absolute_difference_as_percent_of_the_mean_size": 49.2, "mean_absolute_difference_in_changes_between_members_as_percent_of_their_mean_size": 41.4}}}, {"quantity": "the solution energy in the middle, against the dopants' and the host's own compounds, in eV for each atom of the first-named dopant", "methods_and_checks": ["Single points, in VASP unless another code is named, on r²SCAN+rVV10 structures that the learned potential PET-MAD searched, at 0 K with static nuclei. One-shot HSE06 is HSE06's energy and levels on r²SCAN+rVV10's orbitals, without self-consistency. Each member is in the lowest form that was found to keep its phase and its dopants' depth, and their sites in those needn't be alike. r²SCAN+rVV10's segregation energies, against 4 estimated from annealed surfaces (Y in ZrO2 and Al2O3, Ca in MgO and Mg in Al2O3): 143% off on average (our mark is 50%), and 3 are too large in size; 4 of 4 have the right sign. This missed our marks. Their trends across dopants, and the solution energies, are unchecked. A search with twice the effort, from another seed, found a lower form, by over 0.05 eV a cell, in 3 of 35 of the dopants' depths that keep their phase. The largest gain was 1.05 eV a cell, or 70% of their mean solution energy."], "members": [{"member": "monoclinic (P2₁/c), (-111)", "note": "Its record lists doubts. With the dopants in the second layer, the O vacancy has ended at or partly at the top face, so the values there include its own segregation.", "r²SCAN+rVV10": 0.728, "r²SCAN": 0.709, "PBEsol": 0.656, "LDA": 0.659, "one-shot HSE06": 0.667}, {"member": "monoclinic (P2₁/c), (001)", "note": "Its record lists doubts. With the dopants in the second layer, the O vacancy has ended at or partly at the top face, so the values there include its own segregation.", "r²SCAN+rVV10": 0.53, "r²SCAN": 0.564, "PBEsol": 0.543, "LDA": 0.513, "one-shot HSE06": 0.605}, {"member": "polar orthorhombic (Pca2₁), (001), with 2 × (OH⁻ added on the polarisation's positive face and H⁺ added on its negative one)", "note": "Its record lists doubts. With the dopants in the middle, the bonds of a face's layer change by 0.48 Å, though the film passes our mark, so the values that count from it include that rearrangement. Its top is the polarisation's negative face.", "r²SCAN+rVV10": -0.071, "r²SCAN": -0.096, "PBEsol": -0.134, "LDA": -0.141, "one-shot HSE06": -0.138}, {"member": "polar orthorhombic (Pca2₁), (100)", "note": "Its record lists doubts. With the dopants in the middle, the bonds of a face's layer change by 0.36 Å, though the film passes our mark, so the values that count from it include that rearrangement.", "r²SCAN+rVV10": 0.595, "r²SCAN": 0.599, "PBEsol": 0.499, "LDA": 0.427, "one-shot HSE06": 0.563}, {"member": "tetragonal (P4₂/nmc), (101)", "note": "Its record lists doubts. With the dopants in the middle, the bonds of a face's layer change by 0.37 Å, though the film passes our mark, so the values that count from it include that rearrangement.", "r²SCAN+rVV10": -0.214, "r²SCAN": -0.229, "PBEsol": -0.246, "LDA": -0.263, "one-shot HSE06": -0.247}], "agreement": {"margin": 0.03, "all methods": {"on_each_member's_sign": {"agree": 5, "disagree": 0}, "on_each_pair's_order": {"agree": 9, "disagree": 1}}, "r²SCAN against r²SCAN+rVV10": {"on_each_member's_sign": {"agree": 5, "disagree": 0}, "on_each_pair's_order": {"agree": 10, "disagree": 0}, "mean_difference": -0.0042, "mean_absolute_difference_as_percent_of_the_mean_size": 4.5, "mean_absolute_difference_in_changes_between_members_as_percent_of_their_mean_size": 5.5}, "PBEsol against r²SCAN+rVV10": {"on_each_member's_sign": {"agree": 5, "disagree": 0}, "on_each_pair's_order": {"agree": 9, "disagree": 1}, "mean_difference": -0.05, "mean_absolute_difference_as_percent_of_the_mean_size": 12.9, "mean_absolute_difference_in_changes_between_members_as_percent_of_their_mean_size": 10.1}, "LDA against r²SCAN+rVV10": {"on_each_member's_sign": {"agree": 5, "disagree": 0}, "on_each_pair's_order": {"agree": 9, "disagree": 1}, "mean_difference": -0.0746, "mean_absolute_difference_as_percent_of_the_mean_size": 17.4, "mean_absolute_difference_in_changes_between_members_as_percent_of_their_mean_size": 12.7}, "one-shot HSE06 against r²SCAN+rVV10": {"on_each_member's_sign": {"agree": 5, "disagree": 0}, "on_each_pair's_order": {"agree": 9, "disagree": 1}, "mean_difference": -0.0236, "mean_absolute_difference_as_percent_of_the_mean_size": 12.5, "mean_absolute_difference_in_changes_between_members_as_percent_of_their_mean_size": 12.3}}}, {"quantity": "the solution energy in the top layer, against the dopants' and the host's own compounds, in eV for each atom of the first-named dopant", "methods_and_checks": ["Single points, in VASP unless another code is named, on r²SCAN+rVV10 structures that the learned potential PET-MAD searched, at 0 K with static nuclei. One-shot HSE06 is HSE06's energy and levels on r²SCAN+rVV10's orbitals, without self-consistency. Each member is in the lowest form that was found to keep its phase and its dopants' depth, and their sites in those needn't be alike. r²SCAN+rVV10's segregation energies, against 4 estimated from annealed surfaces (Y in ZrO2 and Al2O3, Ca in MgO and Mg in Al2O3): 143% off on average (our mark is 50%), and 3 are too large in size; 4 of 4 have the right sign. This missed our marks. Their trends across dopants, and the solution energies, are unchecked. A search with twice the effort, from another seed, found a lower form, by over 0.05 eV a cell, in 3 of 35 of the dopants' depths that keep their phase. The largest gain was 1.05 eV a cell, or 70% of their mean solution energy."], "members": [{"member": "monoclinic (P2₁/c), (-111)", "note": "Its record lists doubts. With the dopants in the second layer, the O vacancy has ended at or partly at the top face, so the values there include its own segregation.", "r²SCAN+rVV10": -0.363, "r²SCAN": -0.325, "PBEsol": -0.328, "LDA": -0.392, "one-shot HSE06": -0.335}, {"member": "monoclinic (P2₁/c), (001)", "note": "Its record lists doubts. With the dopants in the second layer, the O vacancy has ended at or partly at the top face, so the values there include its own segregation.", "r²SCAN+rVV10": -0.222, "r²SCAN": -0.127, "PBEsol": -0.234, "LDA": -0.431, "one-shot HSE06": -0.104}, {"member": "polar orthorhombic (Pca2₁), (001), with 2 × (OH⁻ added on the polarisation's positive face and H⁺ added on its negative one)", "note": "Its record lists doubts. With the dopants in the middle, the bonds of a face's layer change by 0.48 Å, though the film passes our mark, so the values that count from it include that rearrangement. Its top is the polarisation's negative face.", "r²SCAN+rVV10": -0.401, "r²SCAN": -0.362, "PBEsol": -0.39, "LDA": -0.472, "one-shot HSE06": -0.374}, {"member": "polar orthorhombic (Pca2₁), (100)", "note": "Its record lists doubts. With the dopants in the middle, the bonds of a face's layer change by 0.36 Å, though the film passes our mark, so the values that count from it include that rearrangement.", "r²SCAN+rVV10": 0.13, "r²SCAN": 0.208, "PBEsol": 0.092, "LDA": -0.077, "one-shot HSE06": 0.213}, {"member": "tetragonal (P4₂/nmc), (101)", "note": "Its record lists doubts. With the dopants in the middle, the bonds of a face's layer change by 0.37 Å, though the film passes our mark, so the values that count from it include that rearrangement.", "r²SCAN+rVV10": -0.847, "r²SCAN": -0.838, "PBEsol": -0.779, "LDA": -0.813, "one-shot HSE06": -0.853}], "agreement": {"margin": 0.03, "all methods": {"on_each_member's_sign": {"agree": 4, "disagree": 1}, "on_each_pair's_order": {"agree": 9, "disagree": 1}}, "r²SCAN against r²SCAN+rVV10": {"on_each_member's_sign": {"agree": 5, "disagree": 0}, "on_each_pair's_order": {"agree": 10, "disagree": 0}, "mean_difference": 0.0518, "mean_absolute_difference_as_percent_of_the_mean_size": 13.2, "mean_absolute_difference_in_changes_between_members_as_percent_of_their_mean_size": 9.9}, "PBEsol against r²SCAN+rVV10": {"on_each_member's_sign": {"agree": 5, "disagree": 0}, "on_each_pair's_order": {"agree": 10, "disagree": 0}, "mean_difference": 0.0128, "mean_absolute_difference_as_percent_of_the_mean_size": 8.4, "mean_absolute_difference_in_changes_between_members_as_percent_of_their_mean_size": 12.1}, "LDA against r²SCAN+rVV10": {"on_each_member's_sign": {"agree": 4, "disagree": 1}, "on_each_pair's_order": {"agree": 9, "disagree": 1}, "mean_difference": -0.0964, "mean_absolute_difference_as_percent_of_the_mean_size": 28.0, "mean_absolute_difference_in_changes_between_members_as_percent_of_their_mean_size": 31.1}, "one-shot HSE06 against r²SCAN+rVV10": {"on_each_member's_sign": {"agree": 5, "disagree": 0}, "on_each_pair's_order": {"agree": 10, "disagree": 0}, "mean_difference": 0.05, "mean_absolute_difference_as_percent_of_the_mean_size": 13.3, "mean_absolute_difference_in_changes_between_members_as_percent_of_their_mean_size": 14.3}}}, {"quantity": "the change in the top's vacuum level over the bottom's, with the dopants in the top layer, in eV", "methods_and_checks": [{"for": ["monoclinic (P2₁/c), (-111)", "monoclinic (P2₁/c), (001)", "polar orthorhombic (Pca2₁), (100)", "tetragonal (P4₂/nmc), (101)"], "about": "Single points, in VASP unless another code is named, on r²SCAN+rVV10 structures that the learned potential PET-MAD searched, at 0 K with static nuclei. One-shot HSE06 is HSE06's energy and levels on r²SCAN+rVV10's orbitals, without self-consistency. Each member is in the lowest form that was found to keep its phase and its dopants' depth, and their sites in those needn't be alike. It hasn't been checked against measurements. A search with twice the effort, from another seed, found a lower form, by over 0.05 eV a cell, in 3 of 35 of the dopants' depths that keep their phase. The largest gain was 1.05 eV a cell, or 70% of their mean solution energy. A doped film often has several nearly tied forms, and which is lowest can change the vacuum's step by 1 eV, or as much as its whole size."}, {"for": ["polar orthorhombic (Pca2₁), (001), with 2 × (OH⁻ added on the polarisation's positive face and H⁺ added on its negative one)"], "about": "Single points, in VASP unless another code is named, on r²SCAN+rVV10 structures that the learned potential PET-MAD searched, at 0 K with static nuclei. One-shot HSE06 is HSE06's energy and levels on r²SCAN+rVV10's orbitals, without self-consistency. Each member is in the lowest form that was found to keep its phase and its dopants' depth, and their sites in those needn't be alike. It hasn't been checked against measurements. A search with twice the effort, from another seed, found a lower form, by over 0.05 eV a cell, in 3 of 35 of the dopants' depths that keep their phase. The largest gain was 1.05 eV a cell, or 70% of their mean solution energy. With hydrogen on the faces, the levels depend on which of several nearly tied arrangements is lowest. In 33 of our first 94 watered films with several forms, those within 0.1 eV of each other differed by over 0.5 eV in the vacuum's step, and by up to 1.9 eV, or 30% of an ionisation energy. A doped film often has several nearly tied forms, and which is lowest can change the vacuum's step by 1 eV, or as much as its whole size."}], "members": [{"member": "monoclinic (P2₁/c), (-111)", "note": "Its record lists doubts. With the dopants in the second layer, the O vacancy has ended at or partly at the top face, so the values there include its own segregation.", "r²SCAN+rVV10": -1.08, "r²SCAN": -1.08, "PBEsol": -1.04, "LDA": -1.04}, {"member": "monoclinic (P2₁/c), (001)", "note": "Its record lists doubts. With the dopants in the second layer, the O vacancy has ended at or partly at the top face, so the values there include its own segregation. "}, {"member": "polar orthorhombic (Pca2₁), (001), with 2 × (OH⁻ added on the polarisation's positive face and H⁺ added on its negative one)", "note": "Its record lists doubts. With the dopants in the middle, the bonds of a face's layer change by 0.48 Å, though the film passes our mark, so the values that count from it include that rearrangement. Its top is the polarisation's negative face.", "r²SCAN+rVV10": 0.77, "r²SCAN": 0.77, "PBEsol": 0.75, "LDA": 0.77}, {"member": "polar orthorhombic (Pca2₁), (100)", "note": "Its record lists doubts. With the dopants in the middle, the bonds of a face's layer change by 0.36 Å, though the film passes our mark, so the values that count from it include that rearrangement.", "r²SCAN+rVV10": -0.96, "r²SCAN": -0.97, "PBEsol": -0.93, "LDA": -0.92}, {"member": "tetragonal (P4₂/nmc), (101)", "note": "Its record lists doubts. With the dopants in the middle, the bonds of a face's layer change by 0.37 Å, though the film passes our mark, so the values that count from it include that rearrangement.", "r²SCAN+rVV10": -0.11, "r²SCAN": -0.11, "PBEsol": -0.14, "LDA": -0.14}]}]}